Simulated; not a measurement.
{"formula": "TiMn2B2", "space_group": "I4/mmm", "property": "optical response and colour of a metal", "method": {"name": "r²SCAN", "program": "dft", "known_error": "In our tests on 21 metals, its reflectance near 633 nm missed the measured one by 4 percentage points in the median, but by 19 to 28 in copper, TiN and AuAl₂, and in an earlier test by 38 in VN."}, "notes": ["The spectrum is that of independent particles, without local fields or spin–orbit coupling. The free electrons' damping isn't calculated, but taken as 0.1 eV. The transitions between bands are smeared by 0.1 eV, and their lifetimes, which would smooth peaks and dips, are left out.", "A reflectance is a flat surface's at normal incidence, and the colour is that of its mirror reflection in daylight. They and ε are means over polarisations. The film is free-standing and has that mean ε, and the sunlight is AM1.5G. The sphere is far smaller than the wavelength, and a value for a range is a mean over photon energy. The dip is the lowest clear local minimum from 390 to 750 nm, and its place is only rough.", "These are the figures of the magnetic order that is given, and can change much with that order. The plasma energy and colour can be far off if the moments are false.", "The lowest plasmon is taken as the first energy at which ε₁ rises through zero with an ε₂ under 2, or under 5 if that zero is sharp. The strongest peak of energy loss can lie far higher. Over 8 eV ε₁ often grazes zero, so the plasmon can be many eV wide, and another zero could have counted. Its energy hasn't been tested against measurement.", "The remaining notes are on the crystal's structure and ground state.", "r²SCAN can give a metal moments that are too large, or that the real one lacks, and can choose the wrong order."], "values": {"unscreened_plasma_energy_of_free_electrons_eV": 2.97, "least_unscreened_plasma_energy_over_polarisations_eV": 2.76, "polarisation_of_plasmon_and_onset": "along c", "lowest_plasmon_eV": 8.64, "interband_onset_eV": null, "reflectance_percent": {"450 nm": 56, "550 nm": 58, "633 nm": 54, "650 nm": 54}, "permittivity_at_633_nm": {"ε1": 9.8, "ε2": 26}, "dip_in_reflectance": {"wavelength_nm": 660, "reflectance_percent": 54}, "interband_ε2": {"0.5 eV": 50, "0.75 eV": 36, "1 eV": 46, "1.25 eV": 33, "1.5 eV": 34, "2 eV": 27, "3 eV": 20, "5 eV": 9.3}, "colour_CIELAB": {"L*": 80, "a*": -2, "b*": 0, "C*": 2}, "sunlight_absorbed_by_an_opaque_piece_percent": 42, "daylight_through_a_10_nm_film_percent": 15, "width_of_hyperbolic_range_eV": 0.0, "absorption_of_a_small_sphere_in_water_um2_per_um3": {"400 to 700 nm": 10, "700 to 1350 nm": 3.7}, "mean_interband_ε2_from_800_to_2500_nm": 38}, "structure": {"cell": {"a": 3.354, "c": 8.957}, "sites": [["Ti", "2a", 0, 0, 0], ["Mn", "4d", 0, 0.5, 0.25], ["B", "4e", 0, 0, 0.4035]], "relaxed_in": "r²SCAN", "starting_structure": "a guess, made by putting other elements into a known structure and scaling its cell"}, "ground_state": {"method": "r²SCAN", "program": "dft", "energy_above_hull_meV_per_atom": 213, "magnetic_order": "antiferromagnetic"}, "notes_on_the_results": {"notes": ["The free electrons' plasma energy is 2.97 eV (2.8 across c and 3.4 along c). The plasmon is given for light polarised along c, where the crystal conducts best. That polarisation's ε₁ first rises through zero at 0.45 eV, but with an ε₂ of 53 that is too damped to count as a plasmon. The lowest zero that is sharp, or has little loss, is the plasmon at 8.64 eV.", "Up to 8 eV, the mean ε₂ of the transitions between bands has local peaks of 60 at 0.4 eV and 46 at 1.0 eV. For light polarised along c, the ε₂ of the transitions between bands is already over 1 at 0.3 eV, the lowest energy that is looked at, so no onset is given. A clear window, in which it stays under 1 just above the plasmon, is looked for only where the plasmon lies under 5 eV.", "The absorption of a small sphere of it in water has no strong, clear peak between 0.5 and 5 eV, but rises to 56 μm² per μm³ by 5 eV. The sphere's plasmon needs ε₁ near −3.5 and a small ε₂.", "From 2.19 eV to 2.56 eV, ε₁ is negative for one polarisation and positive for another, and that is the widest of several such stretches. But to count as hyperbolic it has to be larger in size than ε₂ in both, and no such range is 0.05 eV wide. Within that stretch it comes nearest at 2.46 eV, where ε is 3.6 + 29i across c and −2.8 + 23i along c."]}, "run_times": {"this_property": ["r²SCAN single point with independent-particle optics (5 atoms, 1,728 k-points, 58 bands, k·p interpolation between the k-points, spin-polarised): 96 s on 4 vCPUs (AMD EPYC)."]}}